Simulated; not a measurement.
{"formula": "TbMgSn", "space_group": "I4/mmm", "property": "surface energy and work function", "of": {"face": "(1 0 1)", "terminations": ["Mg, with Tb at 0.70 Å beneath it as cut", "Tb, with Sn at 0.84 Å beneath it as cut"]}, "method": {"name": "r²SCAN on a slab", "program": "our DFT code", "known_error": "In our r²SCAN tests, work functions were 0.2 eV too low on average and up to 0.7 (37 faces of 16 crystals), and five elements' mean surface energies within 21% of measurement; compounds' are untested."}, "notes": ["The surface stress is rough: in our test on one face of a metal, it went from 0.8 to 1.9 N/m with the mesh and the thickness.", "The cut breaks 11.0 Tb–Mg (3.44 Å), 11.0 Tb–Sn (3.15 Å), 5.5 Mg–Mg (3.11 Å) and 5.5 Mg–Sn (3.08 Å) bonds per nm², for the two new faces together.", "The slab's two sides differ, so its energy and stress are their means, and any pair of numbers is in the order of the terminations.", "The slab is bare and stoichiometric. A learned potential (PET-OMat) chose its cut and starting positions, from which r²SCAN relaxed it, with its middle held. A reconstruction may have been missed, and no other thickness was tried.", "The values leave out spin–orbit coupling.", "The remaining notes are on the crystal's structure and ground state.", "Tb is calculated as trivalent, with its 4f electrons held in the core, so their moment and levels are left out. Its PAW file is pslibrary's, regenerated with an added f projector that was set by agreement with VASP.", "The ground state's values with spin–orbit coupling are our DFT code's without it, plus the changes that VASP finds in r²SCAN, since our DFT code can't add it with our PAW files that hold 4f electrons in the core."], "caution": "The crystal's structure or ground state is in some doubt; see the notes after the results.", "values": {"mean_surface_energy_J_per_m2": 1.34, "work_function_eV": [3.59, 2.86], "mean_tensile_surface_stress_averaged_over_directions_N_per_m": 0.4, "outer_atoms_move_out_from_slab_middle_A": [{"Mg": -0.03}, {"Tb": -0.38}]}, "structure": {"cell": {"a": 4.398, "c": 15.897}, "sites": [["Tb", "4e", 0, 0, 0.166], ["Mg", "4c", 0, 0.5, 0], ["Sn", "4e", 0, 0, 0.3641]], "relaxed_in": "r²SCAN", "starting_structure": "a calculated one from the Materials Project", "slab": {"atoms": 24, "thickness_A": 17.0, "surface_cell": {"a": 4.4, "b": 8.54, "gamma": 104.9}}}, "ground_state": {"method": "r²SCAN", "program": "our DFT code", "energy_above_hull_meV_per_atom": 0, "magnetic_order_without_4f_moments": "none"}, "notes_on_the_results": {"notes": ["Another cut of this face gives 1.34 J/m².", "The remaining notes are on the crystal's structure and ground state.", "Learned potentials relaxed some other structures of this formula and put them higher, and DFT didn't calculate them, so one may still be lower."]}, "run_times": {"this_property": ["The learned potential PET-OMat, first guess at the structure, which DFT may not use (6 atoms): 10 s on 4 vCPUs (AMD EPYC).", "The learned potential PET-OMat, screening and relaxations of candidate slabs, 3 runs (at most 112 atoms): from 40 s (1 face) to 2.6 min (12 faces) on 16 vCPUs (AMD EPYC), summing to 4.1 min.", "Our DFT code, r²SCAN relaxation in a fixed cell, 5 runs (cell with vacuum): from 12 s (12 atoms, 81 k-points, 4 steps) to 74 s (48 atoms, 27 k-points, 5 steps) on 16 vCPUs, summing to 4.6 min.", "Our DFT code, r²SCAN single point, 4 runs: from 30 s (12 atoms, 169 k-points, cell with vacuum) to 61 s (6 atoms, 1,456 k-points) on 4 vCPUs (AMD EPYC), summing to 2.9 min.", "Our DFT code, r²SCAN single point, 6 runs: from 30 s (12 atoms, 756 k-points) to 1.9 min (60 atoms, 36 k-points, cell with vacuum) on 16 vCPUs (AMD EPYC), summing to 7.6 min.", "Together these used 4.5 vCPU-hours.", "These runs were for 5 cuts of its faces together."]}}